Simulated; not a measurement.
{"formula": "MgSiAsP", "space_group": "I2_12_12_1", "property": "point defect", "of": {"defect": "Fe on Mg's site"}, "method": {"name": "HSE06 supercell at one k-point, with the atoms held where r²SCAN left them after a search in PBEsol, and corrected for its size", "program": "VASP 6.6.1, with our DFT code for the band gap and the permittivities, and pydefect 0.10.1 for the correction", "known_error": "Twelve levels of V to Ni in five semiconductors, none an oxide or halide, lay 0.2 eV too near the valence band on average and up to 0.75."}, "notes": ["Charges from +4 to −4 were calculated, in a supercell of 48 atoms whose images lie 10.6 Å apart. There, at one mean-value k-point, away from Γ, VASP relaxed 45 defect structures with PBEsol, and then, with r²SCAN, the best at each charge that the defect held. A relaxation stops, often at its first step in the second functional, once it is predicted to gain under 4 meV more in the first or 8 meV in the second, and that gain is counted. One that runs out of steps may have up to 50 meV left. The size correction (after Kumagai and Oba) uses a static permittivity of 10.3 to 10.7 by axis.", "VASP then ran HSE06 on four of the defect's structures and on the perfect cell, with the atoms held. Those are the states that were stable in r²SCAN or might become so, with any other spin that lay lowest in PBEsol but that neither of the two could hold, and the hybrid hasn't tested any other charge. The valence-band top is the perfect cell's highest level, moved by r²SCAN's step from its k-point to the true top, and the gap of 1.9 eV is HSE06's by our DFT code.", "Where Fe has a partly filled d or f shell, its levels are less sure, since its structures and spins come from semilocal functionals, and a hybrid too can misplace such a shell.", "An electron that might trap itself beside it wasn't sought. Only the nearest neighbours are listed, so longer bonds may be left out.", "The remaining notes are on the crystal's structure and ground state.", "The gap in r²SCAN is typically 20 to 30% too narrow, by our tests."], "caution": "Some of these results are doubtful; see the notes after them.", "structure": {"cell": {"a": 5.78, "b": 5.853, "c": 10.44}, "sites": [["Mg", "4c", 0, 0.25, 0.1172], ["Si", "4c", 0, 0.25, 0.621], ["As", "4a", 0.2838, 0, 0.25], ["P", "4b", 0.25, 0.5452, 0]], "relaxed_in": "r²SCAN", "starting_structure": "a calculated one, made by putting other elements into a structure from the Materials Project or the Crystallography Open Database and relaxing it with the learned potential PET-OMat"}, "values": {"host_band_gap_eV": 1.89, "stable_charges": [1, 0], "transition_levels": [{"charges": "+1/0", "above_valence_band_eV": 0.07, "below_conduction_band_eV": 1.82}]}, "ground_state": {"method": "r²SCAN", "program": "our DFT code", "energy_above_hull_meV_per_atom": 5, "magnetic_order": "none"}, "notes_on_the_results": {"notes": ["As the Fermi level rises through the gap, the defect's charge goes from +1 to 0. (+1/0) lies 0.07 eV above the valence-band top and 1.82 eV below the conduction-band bottom. No negative state was found to be stable in the gap (though the crossing (0/−1) lies only 0.07 eV inside the conduction band).", "Counting from the valence-band top, the study from r²SCAN's energies, in the same gap, has (+1/0) at 0.45 eV; (0/−1) at 1.67 eV.", "At a charge of 0, with four unpaired electrons and 97% of the atoms' spin on one Fe, it has 2 P at 2.41 Å and 2 As at 2.49 Å, where Mg had 2 P at 2.56 Å and 2 As at 2.60 Å. At a charge of +1, with five unpaired electrons and 88% of the atoms' spin on one Fe, it has 2 P at 2.41 Å and 2 As at 2.47 Å, where Mg had 2 P at 2.56 Å and 2 As at 2.60 Å.", "The level (+1/0) lies so near the valence-band top that the charge +1 may not be stable."]}, "run_times": {"this_property": ["Our DFT code, r²SCAN single point (8 atoms, 72 k-points): 10 s on 4 vCPUs (AMD EPYC).", "Our DFT code, HSE06 single point with band energies (8 atoms, 4×4×4 k-mesh, bands at 3 k-points): 42 s on 16 vCPUs (AMD EPYC).", "Our DFT code, r²SCAN single point with band energies (8 atoms, 5×5×5 k-mesh, bands at 4 k-points): 11 s on 4 vCPUs (AMD EPYC).", "Our DFT code, r²SCAN DFPT Γ-point phonons, permittivity and Born charges with their ground state (8 atoms, 96 k-points, further k-points of its own for the field's response): 31 s on 16 vCPUs (AMD EPYC).", "pydefect, finite-size charge corrections, 56 runs: 2 to 3 s each on 4 vCPUs (AMD EPYC), summing to 2.2 min.", "Its runs, timed or not, include those on the perfect crystal, and the semilocal search for the defect's structures."]}}